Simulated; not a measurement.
{"formula": "KSc(SeO3)2", "space_group": "Pnma", "property": "refractive index and optical absorption", "method": {"name": "r²SCAN by independent particles, moved to HSE06's gap, without excitons, local fields, phonons or spin–orbit coupling", "program": "dft", "known_error": "In our tests on 54 crystals with direct gaps over 1.2 eV, it missed the refractive index measured below the gap by 3% on average, while Abbe numbers were about a quarter too high, and absorption near the edge was often only half the measured."}, "notes": ["Local fields, which are strong in a molecule or a molecular ion, would lower the index most along its bonds, and can halve the birefringence.", "The remaining notes are on the crystal's structure and ground state.", "The gap in r²SCAN is typically 20 to 30% too narrow, by our tests."], "values": {"refractive_index_at_long_wavelengths": 1.81, "electronic_permittivity": 3.27, "refractive_index_at_589_nm": 1.84, "refractive_index_at_589_nm_by_polarisation": {"along a": 1.77, "along b": 1.9, "along c": 1.85}, "birefringence_at_long_wavelengths": 0.113, "birefringence_at_589_nm": 0.123, "abbe_number": 37, "onset_of_direct_absorption_at_1_per_μm_eV": 5.71, "onset_above_band_gap_eV": 0.33, "onset_of_direct_absorption_at_10_per_μm_eV": 5.84, "direct_absorption_at_589_nm_per_μm": 0, "efficiency_of_an_ideal_solar_cell_0.5_μm_thick_by_direct_absorption_percent": 0.0}, "structure": {"cell": {"a": 13.2, "b": 5.569, "c": 8.31}, "sites": [["K", "4c", 0.1261, 0.25, 0.0077], ["Sc", "4c", 0.3989, 0.25, 0.1993], ["Se", "4c", 0.2043, 0.25, 0.4917], ["Se", "4c", 0.4357, 0.25, 0.7886], ["O", "4c", 0.3278, 0.25, 0.4301], ["O", "4c", 0.4739, 0.25, 0.9821], ["O", "8d", -0.0016, 0.5142, 0.2104], ["O", "8d", 0.2062, 0.0122, 0.6201]], "relaxed_in": "r²SCAN", "starting_structure": "a calculated one from the Materials Cloud three-dimensional crystals database, as copied in the data set Massive Atomic Diversity"}, "ground_state": {"method": "r²SCAN", "program": "dft", "energy_above_hull_meV_per_atom": 0, "magnetic_order": "none"}, "notes_on_the_results": {"notes": ["Every transition is moved up by 1.11 eV, which makes the least direct gap 5.45 eV, as in HSE06. The band gap in HSE06 is 5.37 eV, and without phonons nothing is absorbed between the two.", "The transition across r²SCAN's least direct gap, at Γ, is forbidden or nearly so: its Kane energy 2|p|²/m is under 0.01 eV. The first transition at that point whose mean Kane energy is 1 eV or more lies 0.59 eV higher.", "Some polarisation reaches 1 per μm at 5.68 eV, and at 5.76 eV all of them do, a spread of 0.09 eV. By axis, it is first reached at 5.69 eV along a, 5.68 eV along b and 5.76 eV along c.", "Up to 12 eV, the mean ε₂, smoothed by 0.1 eV, has a peak of 4.1 at 7.6 eV.", "The onsets share the error of HSE06's gap. In our tests on crystals other than halides to which it gave 4 to 6 eV, HSE06 missed 14 measured band gaps by 0.4 eV on average, nearly always too narrow, and 28 edges of absorption by as much, either way."]}, "run_times": {"this_property": ["HSE06 single point with band energies (40 atoms, 18 k-points, bands at 7 k-points): 44 s on 32 vCPUs (AMD EPYC).", "r²SCAN single point with independent-particle optics (40 atoms, 36 k-points, 18-point k-mesh for the optics, 323 bands, k·p interpolation between the k-points): 59 s on 16 vCPUs (AMD EPYC).", "r²SCAN single point with independent-particle optics (40 atoms, 36 k-points, 1 k-point for the optics, 91 empty bands): 29 s on 16 vCPUs (AMD EPYC).", "Together these used 47 vCPU-minutes."]}}